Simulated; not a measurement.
{"formula": "Pd5B2", "space_group": "C2/c", "property": "core-level shift in X-ray photoemission", "of": {"line": "Pd 3d", "reference": "palladium, in space group 225"}, "method": {"name": "r²SCAN without spin–orbit coupling, with a core electron lifted to the Fermi level on one atom in a supercell of 84 atoms, and the valence electrons relaxed (ΔSCF). Our own script subtracts the reference crystal's result", "program": "VASP 6.6.1", "known_error": "In our tests on 43 lines of metals it missed the measured shifts by 0.3 eV on average, and Pd's and Pt's in intermetallics were about 0.6 too high."}, "notes": ["The sites of Pd are numbered as the structure lists them, and a value without a site is the mean over its atoms.", "A positive shift is a higher binding energy than the reference's. The initial-state part is from the level's depth in the ground state, and the screening part is positive where the hole is screened less well than in the reference. Satellites, vibrations and surfaces are left out.", "The level's depth is from the crystal's own cell, and the screening part from two runs of the supercell with the same settings, with the hole and without. There the hole's atom is a species of its own, and the others may have softer PAW files.", "The reference was calculated at its measured structure."], "values": {"binding_energy_from_the_fermi_level_eV": 336.31, "binding_energy_shift_eV": 1.23, "initial_state_part_eV": 0.66, "screening_part_eV": 0.57, "binding_energy_from_the_fermi_level_by_site_eV": {"Pd1": 336.61, "Pd2": 336.16, "Pd3": 336.31}, "binding_energy_shift_by_site_eV": {"Pd1": 1.53, "Pd2": 1.08, "Pd3": 1.23}, "initial_state_part_by_site_eV": {"Pd1": 0.98, "Pd2": 0.49, "Pd3": 0.67}, "screening_part_by_site_eV": {"Pd1": 0.55, "Pd2": 0.59, "Pd3": 0.56}, "counted_from": "the Fermi level", "reference_counted_from": "the Fermi level"}, "structure": {"cell": {"a": 12.866, "b": 4.96, "c": 5.492, "beta": 97.11}, "sites": [["Pd", "4e", 0, 0.0689, 0.25], ["Pd", "8f", 0.0962, 0.4089, 0.9193], ["Pd", "8f", 0.2121, 0.0708, 0.3149], ["B", "8f", 0.1144, 0.2014, 0.5782]], "relaxed_in": "r²SCAN", "starting_structure": "a measured one from the Crystallography Open Database"}, "ground_state": {"method": "r²SCAN", "program": "our DFT code", "energy_above_hull_meV_per_atom": 8, "magnetic_order": "none"}, "run_times": {"this_property": ["VASP, r²SCAN ground state with its core levels, 2 runs: 15 s (1 atom, 24×24×24 k-mesh) and 6.6 min (14 atoms, 540 k-points) on 16 vCPUs (AMD EPYC).", "VASP, r²SCAN ΔSCF core-level binding energy from a ground state and a core-hole run, 4 runs: from 4.9 min (27 atoms, 4×4×4 k-mesh) to 34 min (84 atoms, 3×3×3 k-mesh) on 16 vCPUs (AMD EPYC), summing to 83 min.", "Together these used 24 vCPU-hours.", "Its runs, timed or not, include those on its reference."]}}